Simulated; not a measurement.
{"formula": "Ca3Pt6Si2", "space_group": "Im-3m", "property": "electric field gradients and quadrupole couplings", "method": {"name": "r²SCAN", "program": "our DFT code", "known_error": "In our tests on 74 crystals, none a known magnet or with a U, 83 quadrupole couplings lay typically 10% from the measured ones, but small ones can be far off, and in four salts with nearly degenerate d orbitals Fe's Mössbauer splittings were mostly 1.6 to 3 times too large."}, "notes": ["The gradients are for atoms at rest. Vzz is the tensor's principal value of largest size. A coupling is the size of eQVzz/h, for the isotope's tabulated quadrupole moment Q (Stone, IAEA, INDC(NDS)-0833, 2021). The gradients are calculated with harder PAW data than usual, which can change the gradients at elements other than Pt by about a tenth.", "Spin–orbit coupling is left out, which can move the gradients at and beside Pt. In our tests it moved some heavy elements' by next to nothing, and Bi's in Bi₂Se₃ by over half.", "The gradient at Pt is what is left of large parts that cancel. In our repeats of gradients over 0.3 × 10²¹ V/m² that passed our other checks, our DFT code's and VASP's sizes differed by over a quarter at 3 of 36 sites of Pd and 12 of 55 of Pt.", "The gradients are those of the magnetic state, whose order, uneven filling of the orbitals or slight distortion can give a site a gradient or an asymmetry that the structure's symmetry forbids. Where it makes a site's atoms differ, the largest is given. An NQR line leaves out the hyperfine field of that order, which would split it."], "caution": "Some of these results are doubtful; see the notes after them.", "values": {"sites": {"Ca": {"Vzz_1e21_V_per_m2": 4.34, "asymmetry": 0.0, "isotope": "43Ca", "quadrupole_coupling_size_MHz": 4.28, "highest_NQR_line_MHz": 0.917}, "Si": {"Vzz_1e21_V_per_m2": 3.88, "asymmetry": 0.0}}}, "structure": {"cell": {"a": 9.382}, "sites": [["Ca", "12e", 0.2965, 0, 0], ["Pt", "24h", 0, 0.3133, 0.3133], ["Si", "8c", 0.25, 0.25, 0.25]], "relaxed_in": "r²SCAN", "starting_structure": "a calculated one from the Alexandria database"}, "ground_state": {"method": "r²SCAN", "program": "our DFT code", "energy_above_hull_meV_per_atom": 72, "magnetic_order": "ferromagnetic", "kind_of_order_is_decided_in_this_method": false}, "notes_on_the_results": {"notes": ["Among the atoms of Pt, Vzz lies along 6 different directions.", "By Löwdin's projections, Pt's d orbitals hold 9.03 electrons, and dxy + dx²−y² − (dxz + dyz)/2 − dz² is −0.18, with z along the axis of Vzz. These counts move charge from anions to cations, so they compare only between sites with like neighbours, and to about 0.03 electron. A positive imbalance makes Vzz more positive, but uneven p orbitals, which aren't counted, often outweigh it.", "At Ca and Si, a coarser mesh of k-points may change the gradient by up to a quarter, or by 0.04 × 10²¹ V/m² where it is small.", "The remaining notes are on the crystal's structure and ground state.", "The magnetic order is undecided, since a rougher run with opposed spins, which are slight within the atomic spheres, ended near or below parallel spins and wasn't followed up. DFT often gives a metal weak moments that the real one lacks, so this one's may not be real.", "The moments vanish in a run with spin–orbit coupling, so the magnetic order that is given may exist only without it."]}, "run_times": {"this_property": ["Our DFT code, r²SCAN single point with electric field gradients, 2 runs (22 atoms, spin-polarised, 800 eV cutoff): 2.0 min (6×6×6 k-mesh) and 2.2 min (8×8×8 k-mesh) on 16 vCPUs (Intel Xeon).", "Our DFT code, r²SCAN single point (22 atoms, 6×6×6 k-mesh, spin-polarised): 66 s on 16 vCPUs (Intel Xeon).", "Together these used 85 vCPU-minutes."]}}